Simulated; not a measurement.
{"formula": "LaPdAuAl2", "space_group": "P4/nmm", "property": "electric field gradients and quadrupole couplings", "method": {"name": "r²SCAN", "program": "dft", "known_error": "These runs use's own PAW data, which differ from the ground state's."}, "notes": ["The gradients are for atoms at rest. Vzz is the tensor's principal value of largest size. A coupling is the size of eQVzz/h, for the isotope's tabulated quadrupole moment Q (Stone, IAEA, INDC(NDS)-0833, 2021). A site's number counts its element's sites in the structure's order.", "Spin–orbit coupling is left out, which can move the gradients at and beside Au. In our tests it moved some heavy elements' by next to nothing, and Bi's in Bi₂Se₃ by over half."], "caution": "Some of these results are doubtful; see the notes after them.", "values": {"sites": {"La": {"Vzz_1e21_V_per_m2": 5.86, "asymmetry": 0.0, "isotope": "139La", "quadrupole_coupling_size_MHz": 29.2, "highest_NQR_line_MHz": 6.25}, "Pd": {"Vzz_1e21_V_per_m2": null}, "Au": {"Vzz_1e21_V_per_m2": -8.98, "asymmetry": 0.0, "Vzz_axis": "along c", "isotope": "197Au", "quadrupole_coupling_size_MHz": 119, "highest_NQR_line_MHz": 59.4}, "Al1": {"Vzz_1e21_V_per_m2": 0.01}, "Al2": {"Vzz_1e21_V_per_m2": -0.41, "asymmetry": 0.0, "isotope": "27Al", "quadrupole_coupling_size_MHz": 1.44, "highest_NQR_line_MHz": 0.432}}}, "structure": {"origin_choice": 2, "cell": {"a": 4.441, "c": 10.317}, "sites": [["La", "2c", 0.25, 0.25, 0.2507], ["Pd", "2c", 0.25, 0.25, 0.623], ["Au", "2a", 0.75, 0.25, 0], ["Al", "2b", 0.75, 0.25, 0.5], ["Al", "2c", 0.25, 0.25, 0.865]], "relaxed_in": "r²SCAN", "starting_structure": "a calculated one from the Open Quantum Materials Database"}, "ground_state": {"method": "r²SCAN", "program": "dft", "energy_above_hull_meV_per_atom": 42, "magnetic_order": "none"}, "notes_on_the_results": {"notes": ["In 10²¹ V/m², Vzz comes out as +0.36 (asymmetry 0.00) at Pd. That isn't given as a value, since it changes much with the k-points.", "By Löwdin's projections in the DFT code, Au's d orbitals hold 9.59 electrons, and dxy + dx²−y² − (dxz + dyz)/2 − dz² is +0.02, with z along the axis of Vzz. These counts move charge from anions to cations, so they compare only between sites with like neighbours, and to about 0.03 electron. A positive imbalance makes Vzz more positive, but uneven p orbitals, which aren't counted, often outweigh it.", "The gradient at Au is less sure than the known error says. Those of linear gold(I) were 11 to 38% too small, and those of square-planar gold(III) up to 1.9 mm/s off, most of all where the measured one is near zero.", "At La, Al1 and Al2, a coarser mesh of k-points may change the gradient by up to a quarter, or by 0.04 × 10²¹ V/m² where it is small.", "At Al1 the asymmetry comes out as 0.00, and 27Al's coupling and highest NQR line as 0.023 and 0.007 MHz. Only Vzz is given as a value, and it shows only that the gradient is near zero, since in a metal so small a one may be mostly the k-mesh's noise.", "The remaining notes are on the crystal's structure and ground state.", "The crystal lies 42 meV per atom above another structure of this formula, one from OQMD in space group P4/nmm too but with its atoms arranged differently."]}, "run_times": {"this_property": ["r²SCAN single point with electric field gradients (10 atoms, 1,960 k-points): 2.4 min on 4 vCPUs (Intel Xeon).", "r²SCAN single point with electric field gradients on a coarser k-mesh as a check (10 atoms, 968 k-points): 29 s on 4 vCPUs (Intel Xeon).", "r²SCAN single point (10 atoms, 432 k-points): 23 s on 4 vCPUs (AMD EPYC).", "Together these used 13 vCPU-minutes."]}}